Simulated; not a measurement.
{"material": "amorphous Si₇₉B₂₁ oxynitride with 18% N", "nominal_atomic_percent": {"B": 7.67, "N": 11.43, "O": 52.06, "Si": 28.85}, "how_its_cells_were_made": "The learned potential PET-MAD-S 1.6 cooled 6 melts of about 103 atoms (starting temperature 4200 to 4500 K) at 110 to 120 K/ps, with its pressure corrected to DFT's, to 45% of their starting temperature, and then to 300 K in a few ps. VASP, in r²SCAN+rVV10 without spin, then relaxed each glass's atoms and volume at 0 K. Springs kept the hot anions from pairing. So fast a quench leaves more disorder than a real glass has, and the composition may really crystallise or unmix.", "caution": "Some of these results are doubtful; see the notes after them.", "cell": "Number 5 of 6. One cell's values scatter about the glass's.", "atoms_in_the_cell": {"B": 8, "N": 12, "O": 54, "Si": 30}, "structure": {"method": "A learned potential's quench, last relaxed in r²SCAN+rVV10 by our DFT code.", "cubic_cell_side_angstrom": 11.342, "positions_angstrom": {"B": [[1.51, 2.07, 3.47], [5.83, 6.7, 7.25], [6.21, 3.25, 4.48], [8.24, 6.21, 6.47], [9.5, 8.51, 6.61], [3.32, 1.84, 1.62], [7.1, 4.78, 6.12], [8.6, 0.63, 10.17]], "N": [[0.78, 8.74, 8.41], [2.43, 6.69, 3.58], [7.67, 0.71, 6.46], [8.32, 0.45, 8.81], [3.7, 7.6, 1.42], [6.67, 0.83, 1.37], [4.87, 7.54, 7.34], [9.2, 11.09, 11.19], [2.59, 7.88, 10.59], [5.07, 9.98, 11.24], [0.27, 4.17, 10.71], [6.91, 5.88, 7.06]], "O": [[2.05, 2.24, 9.7], [7.65, 5.77, 2.41], [8.29, 1.89, 10.7], [3.14, 5.22, 11.27], [0.03, 6.51, 3.83], [9.74, 4.06, 2.81], [6.11, 9.6, 8.58], [9.08, 7.2, 6.62], [9.74, 5.64, 0.75], [3.78, 10.07, 7.59], [7.58, 9.72, 1.74], [9.79, 8.7, 0.97], [1.13, 6.22, 1.19], [1.63, 9.85, 6.03], [3.77, 3.09, 1.32], [11.27, 2.76, 6.18], [3.68, 11.15, 5.2], [0.15, 2.12, 3.26], [5.7, 9.66, 5.85], [5.43, 5.11, 1.14], [7.99, 11.25, 3.79], [4.21, 2.0, 8.31], [5.58, 1.1, 10.32], [4.01, 8.77, 3.98], [2.06, 2.41, 4.66], [5.0, 3.64, 10.33], [8.99, 2.79, 7.46], [2.16, 0.75, 7.33], [11.07, 2.2, 8.8], [5.27, 6.55, 3.38], [3.89, 0.72, 1.08], [6.28, 3.79, 5.75], [0.76, 8.56, 2.24], [0.59, 9.46, 11.02], [0.06, 6.95, 10.38], [8.68, 9.47, 7.14], [9.38, 1.61, 1.79], [11.1, 10.89, 1.72], [2.27, 1.64, 2.44], [1.39, 7.25, 6.16], [8.37, 5.09, 5.63], [2.26, 3.31, 7.23], [10.27, 0.44, 7.0], [10.68, 8.83, 6.08], [9.07, 2.1, 4.45], [1.36, 4.79, 5.32], [5.54, 10.65, 3.3], [7.68, 9.0, 10.57], [7.82, 3.57, 1.18], [6.61, 2.69, 8.48], [0.04, 1.54, 11.3], [5.92, 4.01, 3.42], [5.3, 7.74, 10.41], [6.46, 1.93, 4.32]], "Si": [[1.02, 7.04, 2.67], [3.9, 7.42, 3.12], [1.01, 8.28, 9.92], [1.34, 6.31, 4.89], [6.13, 9.11, 10.11], [11.27, 9.37, 1.13], [2.62, 2.05, 8.19], [5.12, 9.19, 7.33], [11.16, 5.6, 11.23], [2.62, 6.65, 0.42], [2.79, 10.81, 6.55], [1.41, 3.3, 5.87], [0.81, 8.66, 6.8], [7.87, 1.98, 0.91], [4.1, 8.48, 11.3], [9.97, 2.52, 3.19], [5.32, 2.38, 9.39], [6.95, 10.94, 2.59], [8.55, 9.59, 0.44], [10.4, 0.6, 0.75], [4.74, 10.07, 4.59], [0.51, 2.66, 10.16], [7.8, 1.14, 4.84], [4.35, 4.23, 0.34], [8.77, 4.81, 1.74], [6.07, 5.39, 2.59], [10.44, 2.04, 7.35], [8.83, 11.05, 7.33], [7.75, 1.8, 7.83], [5.26, 0.3, 0.34]]}}, "density": {"method": "The volume that VASP's r²SCAN+rVV10 gave after the learned potential's quench.", "known_error": "It was 4% from the measured density (root mean square) in 45 oxide glasses and dense films.", "g_per_cm3": 2.23}, "thermal_conductivity": {"method": "Calculated by the harmonic theory of Allen and Feldman, in r²SCAN+rVV10 without spin, by our plane-wave PAW DFT code. That relaxed the cell's atoms again at its volume, to 0.003 eV/Å, and found its force constants by perturbation theory, at 500 eV and Γ. They were interpolated to 4×4×4 wavevectors, with the long-ranged forces of the Born charges. A mode's diffusivity sums its couplings to the others by the heat flux, and we gave that sum's delta function a Gaussian's standard deviation of 1.6 meV, which is four spacings of the lower half of the modes. The modes have Bose–Einstein statistics, and the structure is frozen at every temperature. Anharmonicity, the long free paths of sound waves, any electrons' heat and a film's interfaces are left out.", "known_error": "It usually reads low, and it failed its check on films. For about 55 bulk oxide glasses at room temperature, it gave a median 0.8 of the measured value, and 0.65 to 1.1 for eight in ten. About a quarter of those were measured as diffusivities, which we multiplied by our own heat capacities. For 19 oxide and nitride films the median was 0.8 too, but that range was 0.5 to 1.6, and it predicted the changes between one laboratory's films no better than assuming none. In–Zn and In–Ga–Zn oxides read 0.45 to 0.75, and no oxide of Hf or Zr could be checked. Other temperatures are nearly unchecked, and the cold values can be much lower still, as Si₃N₄'s was at 100 K.", "at_300_k_w_per_m_k": 0.855, "along_x_y_and_z_at_300_k_w_per_m_k": [0.85, 0.788, 0.928], "by_temperature_w_per_m_k": {"100 K": 0.406, "150 K": 0.574, "200 K": 0.696, "250 K": 0.786, "300 K": 0.855, "400 K": 0.952, "500 K": 1.01, "600 K": 1.05}}, "dielectric_response": {"method": "Perturbation theory in r²SCAN+rVV10 by our DFT code, on a shifted 2×2×2 mesh, with the ions' part from the harmonic modes at Γ. One soft mode can dominate that part in a cell.", "known_error": "These weren't themselves checked against measurements. In 356 oxide cells both constants were a median 2% above those of a method in VASP, whose static constant erred by about 25% against measured oxides. That one was 1.6 to 1.8 times too high for five of nine films with much La or Zr, and only 0.4 to 0.6 of the four highest measured constants, those of Nb₂O₅, SrTa₂O₆, LaLuO₃ and a bismuth borate.", "electronic_dielectric_constant": 2.39, "static_dielectric_constant": 4.29, "mean_born_charges_e": {"B": 2.15, "N": -1.93, "O": -1.66, "Si": 3.18}}, "notes_on_the_results": {"caution": ["In this cell, as last relaxed in r²SCAN+rVV10 by our DFT code, boron has only two neighbours within 2 Å at 1 of 8 sites. The learned potential's fast quench often leaves such atoms, which a real glass needn't have. In r²SCAN+rVV10, cells with them typically have a harmonic mode at 1,800 to 2,100 cm⁻¹, which cells without them lack."]}, "run_times": ["r²SCAN+rVV10 relaxation, perturbation theory with a field and Allen–Feldman sums in our DFT code (104 atoms): 413 s on 16 vCPUs (AMD EPYC)."]}